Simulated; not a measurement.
{"property": "migration barrier of a dopant or an impurity", "host": "YOF", "host_structure": "rhombohedral", "guest": "As", "defect": "interstitial As", "charge": -1, "unpaired_electrons": 0, "choice_of_charge": "A rough first look in r²SCAN tried the charges +5, +3, +1 and −1. This one was taken as the lowest of those over part of the gap. It needn't be the stable one at a given Fermi level.", "definition": "The highest point of the lowest path that was found on which the guest can travel without end in at least one direction, counted from the defect's lowest form (a form is a relaxed local minimum), at a fixed charge and spin. As for diffusion in equilibrium, the path needn't pass through that form, though a guest that starts there has to get out of it first. The guest may take a host atom's site while that atom stays beside it (within 3.3 Å for the lowest form, unless the path has a lower one, and about 4.7 Å on the way, or 0.3 Å more in the larger cell). It leaves out the energy to form the defect, and any trapping at others.", "method": "Plane-wave PAW DFT in our DFT code, on the host's r²SCAN lattice, with the supercell fixed and all atoms free. Forms were relaxed from many starts and joined by climbing-image elastic bands, in r²SCAN at 420 eV, in 96 sites with one mean-value k-point. The search then went on from its low forms and hops in 288 sites with the Γ point. In all it took 212 relaxations and 177 bands in r²SCAN. r²SCAN's barrier is from single points on the deciding structures, at 520 eV with one mean-value k-point. HSE06's adds to each of those the change from r²SCAN to HSE06 in the 96-site cell, where both relaxed the forms and the bands. HSE06 had no search of its own. The barrier has no spin polarisation. Single points at 420 eV, with the searches' k-points, then tested the lowest form and the highest saddle against r²SCAN's triplet and, if that lay under 2.5 eV above, against a start with opposite spins. Warnings about magnetism can come from those. A charged cell has a uniform background, and no correction, which would nearly cancel in a barrier. There is no zero-point, thermal, spin–orbit or added dispersion term.", "known_errors": "Against measured barriers of interstitials, r²SCAN missed 13 in covalent semiconductors, mostly silicon, by 0.11 eV on average (at worst 0.75 too low); 5 of H, Li and He in TiO₂, SnO₂ and In₂O₃ by 0.42 eV on average (at worst 1.15 too low); and 10 loosely measured ones, most in nitrides, by 0.43 eV on average (at worst 1.15 too low). HSE06 did about as well. None was of a halogen or in HfO₂, ZrO₂ or Al₂O₃, and a measured barrier can include trapping or be along a harder direction. The search can miss a lower form or path. A second one, with other random starts and twice the effort, moved 3 of 97 barriers by over 0.1 eV. VASP, on the same structures, came within 0.02 eV of 18 r²SCAN barriers of closed-shell defects in hosts with a gap, on average, and 0.11 at worst.", "doubts": ["Some of these results are doubtful; see the notes after them."], "migration_barrier_eV": {"r2SCAN": 1.0, "HSE06": 0.98}, "r2SCAN_barrier_is_for_travel": "in all three dimensions", "directions": {"about": "These are r²SCAN's as relaxed, and those by extent count from form A. Directions and planes are in the conventional cell, and stand for their equivalents, which together may span more dimensions than one path does. All but the lowest had a lighter search, and so are upper bounds.", "r2SCAN_barriers_by_extent_of_travel_eV": {"in all three dimensions": 1.0}}, "path": {"about": "Structures and energies here are r²SCAN's as relaxed, before the final single points, and energies count from form A. A letter stands for all of a form's copies by symmetry, and a hop may be taken either way. Up to five of the lowest forms are listed, with those on the path. Other atoms than those named may lie well off their sites.", "forms": {"A": {"r2SCAN_energy_eV": 0.0, "is": "As between the sites, with a displaced F atom 3.0 Å from it. Nearest to the guest are 1 O at 1.93 Å."}, "B": {"r2SCAN_energy_eV": 0.01, "is": "As 0.9 Å from a site of O, with a displaced O atom 1.9 Å from it. Nearest to the guest are 1 O at 1.88 Å."}, "C": {"r2SCAN_energy_eV": 0.04, "is": "As between the sites, with a displaced F atom 3.0 Å from it. Nearest to the guest are 1 O at 1.93 Å."}, "D": {"r2SCAN_energy_eV": 0.21, "is": "As between the sites, with a displaced F atom 3.2 Å from it. Nearest to the guest are 1 O at 2.03 Å and 1 O at 2.49 Å."}, "E": {"r2SCAN_energy_eV": 0.24, "is": "As between the sites, with a displaced F atom 3.1 Å from it. Nearest to the guest are 1 O at 1.94 Å."}, "F": {"r2SCAN_energy_eV": 0.4, "is": "As between the sites. Nearest to the guest are 1 O at 2.06 Å and 1 O at 2.40 Å."}, "G": {"r2SCAN_energy_eV": 0.41, "is": "As between the sites, with a displaced F atom 3.3 Å from it. Nearest to the guest are 1 O at 2.04 Å and 1 O at 2.44 Å."}}, "hops": [{"hop": 1, "between": ["C", "A"], "largest_moves": "F by 1.2 Å", "r2SCAN_energies_along_it_eV": [0.04, 0.06, 0.05, 0.01, 0.0]}, {"hop": 2, "between": ["C", "D"], "largest_moves": "F by 2.1 Å, F by 1.8 Å, F by 1.5 Å, F by 1.0 Å and As by 0.9 Å", "r2SCAN_energies_along_it_eV": [0.04, 0.13, 0.28, 0.51, 0.6, 0.52, 0.4, 0.3, 0.21]}, {"hop": 3, "between": ["G", "D"], "largest_moves": "F by 2.1 Å", "r2SCAN_energies_along_it_eV": [0.41, 0.44, 0.49, 0.5, 0.49, 0.4, 0.33, 0.26, 0.21]}, {"hop": 4, "between": ["F", "G"], "largest_moves": "F by 2.6 Å and F by 1.1 Å", "r2SCAN_energies_along_it_eV": [0.4, 0.42, 0.42, 0.42, 0.42, 0.5, 0.59, 0.55, 0.54, 0.47, 0.41]}, {"hop": 5, "between": ["B", "F"], "largest_moves": "O by 1.4 Å and As by 1.2 Å", "r2SCAN_energies_along_it_eV": [0.01, 0.11, 0.28, 0.51, 0.43, 0.41, 0.42, 0.41, 0.42, 0.41, 0.4]}, {"hop": 6, "between": ["B", "B"], "largest_moves": "As by 4.1 Å, O by 1.4 Å and O by 1.4 Å", "r2SCAN_energies_along_it_eV": [0.01, 0.11, 0.37, 0.83, 0.9, 1.0, 0.9, 0.84, 0.38, 0.12, 0.01], "is_the_highest": true}, {"hop": 7, "between": ["B", "B"], "largest_moves": "O by 2.5 Å", "r2SCAN_energies_along_it_eV": [0.01, 0.18, 0.51, 0.42, 0.43, 0.45, 0.26, 0.01]}], "a_sequence_of_hops_that_repeats": [1, 2, 3, 4, 5, 6, 7, 6, 7, 5, 4, 3, 2, 1], "at_the_highest_saddle": "Nearest to the guest are 2 O at 2.11 Å and 2 Y at 2.47 Å."}, "r2SCAN_as_relaxed_by_sites_in_the_supercell_eV": {"96": 1.14, "288": 1.0}, "structures": {"about": "The cells are the host's r²SCAN ones. The atoms are those within 4.5 Å of the guest, in Å from it, as r²SCAN relaxed them. The saddle needn't lie beside the lowest form.", "space_group": "R-3m (166)", "conventional_cell_ang": [[3.796, 0.0, 0.0], [-1.898, 3.288, 0.0], [0.0, 0.0, 18.905]], "supercell_ang": [[15.185, 0.0, 0.0], [7.593, 13.151, 0.0], [0.0, 0.0, 18.905]], "lowest_form": ["As 0.00 0.00 0.00", "O 0.24 -1.07 -1.59", "F 0.31 1.90 1.58", "Y 0.44 2.26 -1.19", "Y -1.76 -1.75 -1.02", "F -1.75 -1.57 1.65", "F 0.01 -2.91 0.25", "Y 2.37 -1.40 -0.98", "F 2.88 0.51 0.34", "F 2.05 0.68 -2.14", "Y -1.56 0.65 2.61", "F 2.23 -1.69 1.47", "O 0.35 -0.42 3.15", "Y 2.22 0.68 2.50", "Y 0.31 -2.60 2.50", "O -1.62 2.98 -1.53", "Y 0.41 -0.40 -3.73", "O -3.48 -0.39 -1.48", "O 0.26 1.92 -3.34", "F -3.24 1.67 1.33", "O -1.65 -1.55 -3.30", "Y -3.47 1.81 -1.00", "F 0.37 4.11 0.10", "O 2.42 3.10 -1.54", "O 2.31 -1.57 -3.33", "F -3.53 -2.69 0.09", "O -1.62 -3.85 -1.61"], "highest_saddle": ["As 0.00 0.00 0.00", "O -1.79 1.03 0.42", "O 1.79 -1.03 -0.42", "Y 1.41 -0.82 1.86", "Y -1.41 0.82 -1.86", "F 0.90 1.53 2.58", "F 0.88 1.55 -2.58", "F -0.90 -1.54 -2.58", "F -0.88 -1.55 2.58", "Y 2.88 0.54 -1.35", "Y -0.97 2.76 1.35", "Y -2.88 -0.54 1.35", "Y 0.97 -2.76 -1.35", "O -1.02 2.95 -1.12", "O 3.06 0.59 1.12", "O -3.06 -0.59 -1.12", "O 1.02 -2.95 1.12", "O 2.84 2.72 -0.84", "O 0.93 3.82 0.84", "O -2.84 -2.72 0.84", "O -0.93 -3.82 -0.84", "Y 2.83 2.73 1.45", "Y 0.94 3.81 -1.45", "Y -2.83 -2.73 -1.45", "Y -0.94 -3.82 1.45", "F -1.07 0.62 -4.05", "F 1.07 -0.62 4.05", "F -2.91 1.68 2.58", "F 2.91 -1.68 -2.58"]}, "notes_on_the_results": {"doubts": ["The lowest form's or the saddle's largest moves, in the smaller cell and then in HSE06, add up to over 0.8 Å, so HSE06's value is less sure."]}, "warnings_in_any_run_including_those_set_aside": {"cutoff_below_recommended": "The cutoff of 420 eV is below the recommended 500 eV.", "changed_orbitals": "An atom's p, d or f electrons moved to other orbitals or atoms between two SCF runs.", "barrier_in_doubt": "The path is highest at an end point, so it has no barrier, to the accuracy of force_tolerance.", "neb_end_point": "The last end point is at least 0.075 eV higher than another geometry on the same side of the energy maximum, so the barrier from this end point is underestimated.", "lost_moment": "An atom or the cell lost its initial magnetic moment."}, "run_times": ["a first look at one charge, with several r²SCAN relaxations side by side, in our DFT code (97 atoms): 198 s on 16 vCPUs (AMD EPYC).", "a stretch of the search, which is many r²SCAN relaxations and elastic bands, in our DFT code, 10 runs (97 to 289 atoms): 1,452 to 7,266 s each on 16 vCPUs (AMD EPYC).", "r²SCAN single point, in our DFT code, 2 runs (97 atoms): 24 to 28 s each on 16 vCPUs (AMD EPYC).", "r²SCAN single point, at the higher cutoff and on the finer mesh, in our DFT code, 6 runs (289 atoms): 92 to 134 s each on 16 vCPUs (AMD EPYC).", "relaxations in r²SCAN and then in HSE06, in our DFT code, 3 runs (97 atoms): 91 to 102 s each on 16 vCPUs (AMD EPYC).", "elastic bands in r²SCAN and then in HSE06, with their ends' relaxations, in our DFT code, 3 runs (97 atoms): 742 to 878 s each on 16 vCPUs (AMD EPYC).", "HSE06 single point, in our DFT code (97 atoms): 96 s on 16 vCPUs (AMD EPYC).", "r²SCAN single points that test a closed shell against spin-polarised states, in our DFT code (289 atoms): 431 s on 16 vCPUs (AMD EPYC).", "r²SCAN and HSE06 single points that test a closed shell against spin-polarised states, in our DFT code, 2 runs (97 atoms): 271 to 619 s each on 16 vCPUs (AMD EPYC)."]}